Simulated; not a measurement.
{"formula": "AgSeO4", "space_group": "P-1", "property": "orbital make-up of the electronic states", "method": {"name": "r²SCAN, with Löwdin's projections of the states", "program": "our DFT code", "known_error": "In our tests on 61 crystals, our DFT code and VASP agreed within 0.05 eV on a centre and 1 point on a share nine times in ten, but another choice of orbitals often changes a share by 10 to 60% of itself, and typically moves a centre by 0.1 eV, or by 0.3 for an early metal's d and 0.7 for a metal's p."}, "notes": ["Our DFT code projects the states on free atoms' orbitals, made orthogonal by Löwdin's method, and our own script averages over energy, so counts and shares are approximate.", "A shell's centre is the mean energy of the middle 80% of its filled states, over all its element's atoms, and its marks are the means around their 10% and 90% points. Its count includes its share of the bonds, so a formally empty shell has one too.", "What a shell has below the lowest energy that is counted, as in the 2s bands of N, O and F, is left out, so its count can be short.", "Energies are from the valence-band top, and states are counted down to −12 eV. A shell may have gaps between its marks, so its centre is a mean and needn't be a level. Weight in a distant band can pull a mark far out, and the centre too.", "The shares of the highest filled and the lowest empty state are means over any states that are degenerate with them. Those within 0.3 eV can differ, since a flatter band nearby can outweigh that state.", "The rest of the states lies in shells that aren't named, such as most elements' outer s, or in no orbital, as between the atoms. Most metals' empty p shells aren't projected on, so their neighbours' counts and shares take in part of that weight.", "These states are calculated without spin–orbit coupling, which would split Se 4p.", "The remaining notes are on the crystal's structure and ground state.", "r²SCAN can choose the wrong magnetic order, or give one to a crystal that really has none."], "caution": "The crystal's structure or ground state is in some doubt; see the notes after the results.", "structure": {"cell": {"a": 4.879, "b": 4.984, "c": 8.194, "alpha": 74.89, "beta": 84.92, "gamma": 72.32}, "sites": [["Ag", "1a", 0, 0, 0], ["Ag", "1f", 0.5, 0, 0.5], ["Se", "2i", 0.0767, 0.6049, 0.7375], ["O", "2i", 0.1058, 0.2561, 0.7619], ["O", "2i", 0.2216, 0.6353, 0.9046], ["O", "2i", 0.2624, 0.1909, 0.2704], ["O", "2i", 0.2524, 0.6929, 0.5603]], "relaxed_in": "r²SCAN", "starting_structure": "a calculated one from the Open Quantum Materials Database"}, "values": {"filled_shells": {"Ag 4d": {"electrons_per_atom": 9.4, "centre_eV": -2.99, "lower_mark_eV": -5.0, "upper_mark_eV": -1.3}, "Se 4p": {"electrons_per_atom": 1.4, "centre_eV": -6.23, "lower_mark_eV": -7.1, "upper_mark_eV": -3.2}, "O 2p": {"electrons_per_atom": 4.8, "centre_eV": -3.26, "lower_mark_eV": -7.0, "upper_mark_eV": -1.2}}, "shares_within_0.3_eV_of_the_valence_band_top_percent": {"O 2p": 58, "Ag 4d": 36, "Se 4p": 1, "the rest": 4}, "shares_within_0.3_eV_of_the_conduction_band_bottom_percent": {"O 2p": 47, "Ag 4d": 46, "Se 4p": 2, "the rest": 5}, "shares_of_the_highest_filled_state_percent": {"O 2p": 62, "Ag 4d": 34, "Se 4p": 1, "the rest": 3}, "shares_of_the_lowest_empty_state_percent": {"Ag 4d": 49, "O 2p": 43, "Se 4p": 3, "the rest": 5}}, "ground_state": {"method": "r²SCAN", "program": "our DFT code", "energy_above_hull_meV_per_atom": 28, "magnetic_order": "antiferromagnetic"}, "notes_on_the_results": {"notes": ["The remaining notes are on the crystal's structure and ground state.", "Another structure of this formula, one built by analogy with a form of CuSeO₄, in space group Pnma, lies 8 meV per atom below the crystal.", "Without a U, the gap in r²SCAN of a compound with moments on an open d shell can be several times too narrow."]}, "run_times": {"this_property": ["Our DFT code, r²SCAN single point with density of states (24 atoms, 96 k-points, 588-point k-mesh for the density of states, spin-polarised): 1.9 min on 16 vCPUs (AMD EPYC)."]}}